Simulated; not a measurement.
{"formula": "Li3PS4", "space_group": "Pmn2_1", "property": "lattice thermal conductivity", "of": {"temperature_K": 300}, "method": {"name": "the phonons' Boltzmann equation with three-phonon, four-phonon and isotope scattering, and wave-like tunnelling between branches, on forces from r²SCAN", "program": "The DFT code, phono3py 4.13 and FourPhonon 1.3, with our own scripts for the force constants", "known_error": "In our test of r²SCAN near 300 K on 44 crystals that are bonded in three dimensions, it lay typically 13% above single crystals' measured values and 50% above polycrystals', and one in ten was off by a factor of 2."}, "notes": ["The crystal is taken as perfectly ordered, and any mixing of its elements on one kind of site, as in a solid solution, would usually lower the conductivity, and greatly if their masses differ widely.", "The conductivity is a mean over directions, for the perfect lattice as it is at 0 K, whether or not that survives to this temperature.", "The force constants were fitted to the forces in 86 randomly displaced supercells, with Born charges found by perturbation theory with r²SCAN.", "The strongest bonds set the cubic forces' share, which says little of a loosely held atom.", "The carriers' medians are weighted by the heat that each mode carries, and that of the free path needn't be the product of the other two. These medians follow whichever modes still carry the heat, so more scattering can raise them.", "Branches are counted from the lowest at each wavevector.", "The phonons' mesh has 441 wavevectors, and a listed mode's share of the heat is that of all its equivalent wavevectors together. The modes nearest Γ also stand for the longer waves that the mesh misses, so their shares, and those of the lowest frequencies, depend on the mesh.", "Tunnelling between branches is in the conductivity, and is left out of the shares of the heat and of the medians.", "An element's sites are numbered in the order in which the structure lists them.", "Wavevectors q are in the reciprocal axes of the conventional cell.", "The remaining notes are on the crystal's structure and ground state.", "The gap in r²SCAN is typically 20 to 30% too narrow, by our tests."], "values": {"conductivity_W_per_m_K": 4.6, "conductivity_by_axis_W_per_m_K": {"a": 4.4, "b": 3.9, "c": 5.5}, "isotopically_pure_conductivity_W_per_m_K": 4.6, "conductivity_in_100_nm_grains_W_per_m_K": 2.9, "conductivity_by_axis_within_one_100_nm_grain_W_per_m_K": {"a": 2.9, "b": 2.2, "c": 3.6}, "frequency_below_which_heat_is_carried_in_100_nm_grains_cm-1": {"50%": 61, "90%": 143}, "percent_of_heat_by_the_lowest_three_branches_in_100_nm_grains": 66, "lattice_thermal_diffusivity_mm2_per_s": 2.6, "isochoric_heat_capacity_MJ_per_m3_K": 1.75, "heat_carriers": {"median_free_path_nm": 52, "median_speed_km_per_s": 2.5, "median_lifetime_ps": 18, "percent_of_heat_capacity_that_carries_half_the_heat": 0.91}, "frequency_below_which_heat_is_carried_cm-1": {"50%": 48, "90%": 124}, "percent_of_heat_by_frequency_cm-1": {"0 to 20": 10, "20 to 40": 27, "40 to 60": 28, "60 to 80": 14, "80 to 100": 5, "100 to 120": 5, "120 to 140": 4, "140 to 160": 2, "160 to 180": 0, "over 180": 5}, "percent_of_heat_by_branch": {"1": 25, "2": 32, "3": 20, "4": 3, "5": 1, "6": 1, "7 to 48": 18}, "modes_that_carry_the_most_heat": [{"branch": 3, "at": "q = (0, 0, 1/9)", "equivalent_wavevectors": 2, "frequency_cm-1": 36, "speed_km_per_s": 5.8, "lifetime_ps": 44, "percent_of_heat": 3.3}, {"branch": 2, "at": "q = (1/7, 0, 0)", "equivalent_wavevectors": 2, "frequency_cm-1": 19, "speed_km_per_s": 3.0, "lifetime_ps": 140, "percent_of_heat": 3.1}, {"branch": 3, "at": "q = (0, 1/7, 1/9)", "equivalent_wavevectors": 4, "frequency_cm-1": 48, "speed_km_per_s": 4.8, "lifetime_ps": 22, "percent_of_heat": 2.3}, {"branch": 1, "at": "q = (0, 1/7, 0)", "equivalent_wavevectors": 2, "frequency_cm-1": 20, "speed_km_per_s": 2.7, "lifetime_ps": 100, "percent_of_heat": 2.2}, {"branch": 2, "at": "q = (0, 0, 1/9)", "equivalent_wavevectors": 2, "frequency_cm-1": 17, "speed_km_per_s": 2.8, "lifetime_ps": 130, "percent_of_heat": 2.2}, {"branch": 2, "at": "q = (1/7, 1/7, 0)", "equivalent_wavevectors": 4, "frequency_cm-1": 27, "speed_km_per_s": 2.7, "lifetime_ps": 64, "percent_of_heat": 2.2}, {"branch": 2, "at": "q = (1/7, 1/7, 1/9)", "equivalent_wavevectors": 8, "frequency_cm-1": 32, "speed_km_per_s": 2.9, "lifetime_ps": 32, "percent_of_heat": 2.1}, {"branch": 3, "at": "q = (0, 1/7, 0)", "equivalent_wavevectors": 2, "frequency_cm-1": 37, "speed_km_per_s": 4.9, "lifetime_ps": 30, "percent_of_heat": 2.1}], "heat_capacity_weighted_anharmonic_linewidth_percent_of_frequency": 2.0, "cubic_forces_at_classical_thermal_displacements_percent_of_harmonic": 20, "four_phonon_percent_of_heat_carrying_phonons_scattering": 14, "tunnelling_percent_of_conductivity": 4}, "structure": {"cell": {"a": 7.732, "b": 6.578, "c": 6.188}, "sites": [["Li", "2a", 0, 0.1467, 0], ["Li", "4b", 0.2435, 0.3162, 0.4904], ["P", "2a", 0, 0.8181, 0.4898], ["S", "2a", 0, 0.1117, 0.6001], ["S", "2a", 0, 0.8096, 0.1583], ["S", "4b", 0.2177, 0.6727, 0.5993]], "relaxed_in": "r²SCAN", "starting_structure": "a calculated one from the Materials Cloud three-dimensional crystals database, as copied in the data set Massive Atomic Diversity"}, "ground_state": {"method": "r²SCAN", "program": "dft", "energy_above_hull_meV_per_atom": 0, "magnetic_order": "none"}, "notes_on_the_results": {"notes": ["The conductivity would be 18% higher without four-phonon scattering, and unchanged in the relaxation-time approximation.", "Our own correction for the longest sound waves, which phono3py's mesh samples poorly, gives 14% of the conductivity.", "The grains' walls are taken to scatter every phonon. The conductivity in grains includes 0.20 W/(m K) of tunnelling, which was calculated again with the walls' scattering added to the modes' widths. The values by axis within one grain include tunnelling.", "Tunnelling isn't calculated again for the mean values without four-phonon scattering and with one isotope of each element, but is held at 0.20 W/(m K).", "By the fitted force constants, the lowest optical mode at Γ is 77 cm⁻¹, with 79% of its kinetic energy on S (64% on S3 and 13% on S1), 11% on Li and 10% on P; and the lowest mode of the waves that double the cell, at q = (0, 1/2, 0), is 49 cm⁻¹, moving the atoms mostly along a, with 71% of its kinetic energy on S (46% on S3 and 14% on S1), 19% on P and 10% on Li. A mode can be low because its atoms are heavy, so these shares needn't show which atom is held most loosely.", "A separate calculation of its harmonic spectrum, by frozen waves, found no imaginary mode at its own wavevectors."]}, "run_times": {"this_property": ["Drawing of randomly displaced supercells: 2 s on 4 vCPUs (AMD EPYC).", "r²SCAN single point, 90 runs: from 5 s (64 atoms, 4 k-points) to 17 s (80 atoms, 12 k-points) on 16 vCPUs (AMD EPYC), summing to 14 min.", "r²SCAN DFPT permittivity and Born charges with their ground state (16 atoms, 36 k-points, further k-points of its own for the field's response): 14 s on 16 vCPUs (AMD EPYC).", "phono3py and FourPhonon, phonon Boltzmann transport with three-phonon scattering and randomly sampled four-phonon processes, after a fit of force constants to given forces (16 atoms, 441 three-phonon q-points): 4.0 min on 16 vCPUs (AMD EPYC).", "Together these used 5.0 vCPU-hours."]}}